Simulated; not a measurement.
{"formula": "Mg2GaCrN4", "space_group": "Pmn2_1", "property": "band gap", "method": {"name": "HSE06, without phonons or spin–orbit coupling", "program": "dft", "known_error": "In our tests on 44 magnetic insulators of 3d metals, HSE06 missed the measured gap, mostly an edge of absorption, by 0.7 eV on average, and was usually too wide."}, "notes": ["The least direct gap is taken within one spin.", "HSE06's band edges were sought on its k-mesh, at points where the ground state's bands lie at or near their edges, and where its own levels pointed to a narrower gap. So a place that symmetry doesn't fix is usually taken from those bands, and is only rough.", "HSE06 can open a false gap in a magnetic chalcogenide, pnictide or intermetallic compound of V, Cr, Fe, Co or Ni that is really a metal, or make a real gap far too wide: in one of our tests three times the measured one.", "Coordinates of k are in the reciprocal axes of the conventional cell.", "The remaining notes are on the crystal's structure and ground state.", "r²SCAN can choose the wrong magnetic order, or give one to a crystal that really has none."], "values": {"band_gap_eV": 1.94, "gap_type": "indirect", "valence_top_at": "near k = (0.31, 0.5, 0)", "conduction_bottom_at": "near k = (0.5, 0.1, 0.49)", "least_direct_gap_eV": 2.14, "least_direct_gap_at": "near k = (0.31, 0.5, 0)", "sizes_of_the_largest_moments_within_atomic_spheres_μB": {"Cr": 0.88}}, "structure": {"cell": {"a": 6.383, "b": 5.697, "c": 5.163}, "sites": [["Mg", "4b", 0.2485, 0.1697, 0], ["Ga", "2a", 0, 0.3466, 0.4964], ["Cr", "2a", 0, 0.666, 0.9934], ["N", "2a", 0, 0.3752, 0.119], ["N", "2a", 0, 0.6558, 0.6511], ["N", "4b", 0.2382, 0.8148, 0.0931]], "relaxed_in": "r²SCAN", "starting_structure": "a calculated one from the Alexandria database"}, "ground_state": {"method": "r²SCAN", "program": "dft", "energy_above_hull_meV_per_atom": 70, "band_gap_eV": 0.39, "magnetic_order": "ferromagnetic"}, "notes_on_the_results": {"notes": ["Both edges belong to the majority spin."]}, "run_times": {"this_property": ["HSE06 single point with band energies (16 atoms, 54 k-points, bands at 11 k-points, spin-polarised): 59 s on 16 vCPUs (AMD EPYC)."]}}